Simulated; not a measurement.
{"material": "amorphous SiO₂/largely crystalline HfO₂ with an oxide layer of 75% Yb and 25% Ba", "family": "dipole layers between amorphous silica and largely crystalline hafnia", "design": {"dopant": "Ba", "codopant": "Yb", "share": 75}, "added_cations_1e14_per_cm2": {"Ba": 1.81, "Yb": 5.44}, "method": "Learned potentials made this structure. NEP89 quenched the two films, and PET-MAD relaxed them, and then, with every mass set to 25 u, melted the middle of the stack at 5000 K, held it at 3200 K for 4.5 ps, cooled it to 1400 K in 9 ps and then to 100 K, and relaxed it. r²SCAN in VASP at 420 eV (PAW, Γ point, dipole correction) then relaxed it for up to 12 steps, towards 0.12 eV/Å. Atoms tagged 0 stayed where the potentials put them, and those tagged 2 moved as one body. A threshold shift is the vacuum step of a blank, which is the same stack with a layer of HfO₂, less this stack's. The learned potential is poor for open 4f shells, so it melted Lu in place of Yb, and only the DFT relaxation tells the two apart. There Yb is trivalent, with its 4f electrons held in the core, so their levels are left out of the gap. Our DFT code has no PAW file of Eu, Gd or Yb with 4f in the core, so VASP calculated these cells. The undoped ones are our DFT code's.", "check_against_measurements": "This method missed its check: for six elements, differences between mean shifts were 0.32 V off, where 0.25 was allowed and predicting no change gives 0.44. That supports a large change's direction, and not its size. The other quantities are unchecked. No measured shift was compared for Ba. No measured shift was compared for Yb.", "limits": "There is no silicon channel, gate metal or fixed charge, and the layer was put at the interface by hand. The potentials have no explicit long-range electrostatics. PET-MAD's energies favour large dipoles more than r²SCAN's do, so it probably exaggerates differences between layers. The slab's free faces can set its gap. The melt's height is fixed by an assumed volume for each oxide, which the added thickness mostly repeats.", "note": "This is one small glass. Its step scatters from glass to glass by 0.6 to 1.2 V, depending on the layer, so only the mean of many is a prediction. A state's shares are of its weight inside VASP's PAW spheres, and another division would give other shares.", "zero_of_the_shifts": "The blank only adds HfO₂ to HfO₂, which should shift nothing, yet its vacuum step lies 0.26 ± 0.05 V from that of the stack with no layer, for an unknown cause. So the zero of these shifts is unsure by about that much, and those from the blank were mostly more negative than the measured ones.", "threshold_shift_of_all_cells_V": {"mean": -0.688, "standard_error": 0.084, "cells": 128, "mean_from_the_stack_with_no_layer": -0.423}, "r2SCAN": {"vacuum_step_hafnia_less_silica_eV": 0.091, "slab_gap_eV": 3.771, "highest_filled_state_shares": {"O": 0.94, "Si": 0.0, "Hf": 0.06, "Yb": 0.0, "Ba": 0.0}, "lowest_empty_state_shares": {"O": 0.48, "Si": 0.24, "Hf": 0.08, "Yb": 0.19, "Ba": 0.01}, "threshold_shift_V": -1.089, "largest_force_left_eV_per_angstrom": 0.272, "dopants": {"Ba": {"effective_coordination_number": 5.07, "oxygen_bond_angstrom": 2.647, "share_of_its_oxygens_on_Si": 0.36, "share_of_its_oxygens_on_Hf": 0.73}, "Yb": {"effective_coordination_number": 4.83, "oxygen_bond_angstrom": 2.17, "share_of_its_oxygens_on_Si": 0.38, "share_of_its_oxygens_on_Hf": 0.69}}, "Si_O_Si_bridges": 41, "oxygens_on_one_Si": 14, "O_O_bonds": 0}, "structure_from_the_learned_potentials": {"cell_angstrom": [10.5, 10.5, 29.0], "elements": "O O Si Si Si Si O Si O O O Si O O O O O O O O Si Si Si Si O O O O O O O Si O O O O O O Si O Si O O O Si Si Si Si O O Si Si Si O O O Si O O O O O O Si Si Si O O O O O O Hf O O O Hf O Hf O O Hf Hf O Hf O O O O Hf O Hf Hf O O O O O O O O O O O O O O O O Hf O O Hf Hf O Hf O O O O Hf Hf Hf O Hf Hf Hf Hf O O O O O O Hf O O O O Hf Hf O O Hf O Yb Ba O O O Ba O O O Yb O Yb O O Yb Yb O Yb", "tags": "0100001111100111010100100100001000100110110110111110111110110001001100001121112222212221222111221122212121111112122221121212122112112221121121211111111111111111111", "positions_angstrom": [[1.488, 1.186, 6.857], [3.864, 1.576, 9.765], [5.208, 3.607, 6.201], [2.001, 6.512, 8.422], [0.108, 1.765, 7.552], [2.524, 10.424, 6.631], [8.957, 5.178, 11.55], [9.29, 3.809, 12.49], [5.566, 1.653, 12.008], [0.423, 0.15, 11.446], [10.3, 2.783, 11.719], [10.142, 4.735, 7.852], [2.964, 9.984, 8.15], [0.702, 7.76, 11.928], [4.482, 9.645, 10.271], [7.104, 8.939, 10.715], [0.076, 7.246, 5.058], [5.498, 10.347, 15.997], [6.92, 10.474, 6.07], [3.247, 0.58, 12.101], [5.449, 0.636, 6.404], [6.545, 5.991, 6.343], [3.931, 4.793, 11.459], [3.738, 6.014, 6.066], [5.057, 3.62, 7.818], [6.828, 4.476, 10.023], [7.717, 6.801, 5.587], [5.443, 2.107, 5.724], [2.614, 6.814, 5.234], [1.752, 9.341, 5.699], [2.234, 7.249, 9.821], [5.653, 4.68, 8.881], [9.348, 0.839, 7.042], [1.266, 7.563, 7.426], [5.222, 9.655, 12.935], [9.539, 5.99, 7.031], [3.376, 6.123, 7.651], [3.176, 8.302, 12.095], [8.234, 5.31, 10.038], [9.103, 8.836, 6.172], [4.044, 9.631, 11.848], [0.196, 1.704, 9.207], [10.342, 3.314, 7.071], [10.101, 4.599, 13.745], [10.151, 4.062, 15.397], [9.23, 7.217, 5.987], [4.102, 1.794, 11.351], [9.234, 9.28, 19.383], [4.406, 5.022, 9.926], [9.166, 4.421, 9.08], [10.096, 1.43, 10.718], [4.172, 0.146, 9.029], [2.186, 7.243, 11.421], [8.209, 6.866, 9.637], [9.742, 8.843, 10.024], [9.126, 8.955, 12.644], [10.266, 9.152, 11.514], [7.96, 9.428, 8.267], [3.396, 3.244, 11.673], [8.555, 1.096, 10.776], [6.523, 4.466, 5.775], [3.907, 4.44, 5.638], [3.986, 0.092, 5.884], [8.171, 8.542, 9.625], [1.427, 7.761, 5.809], [8.323, 10.082, 6.84], [7.907, 3.264, 13.064], [5.044, 5.005, 12.591], [5.176, 6.732, 5.876], [1.083, 5.178, 8.462], [6.45, 5.825, 7.994], [5.37, 0.556, 8.023], [7.179, 7.272, 19.796], [4.964, 1.714, 18.023], [7.525, 4.235, 22.12], [7.699, 6.277, 18.137], [5.21, 0.795, 14.312], [9.164, 8.0, 20.383], [7.526, 8.016, 23.499], [0.53, 6.769, 21.918], [4.025, 4.24, 22.13], [5.776, 5.351, 22.403], [4.023, 8.018, 23.505], [7.867, 0.992, 17.172], [5.776, 0.107, 22.412], [0.525, 4.24, 22.129], [9.275, 1.47, 23.892], [1.884, 8.14, 15.726], [2.274, 1.474, 23.899], [4.025, 2.77, 23.523], [5.775, 1.472, 23.889], [0.567, 6.981, 19.864], [6.358, 4.283, 13.877], [2.138, 5.551, 20.216], [2.275, 9.167, 23.936], [2.275, 3.919, 23.942], [3.287, 0.88, 15.063], [9.51, 0.212, 20.09], [9.272, 3.915, 23.941], [0.528, 9.494, 22.119], [4.018, 1.521, 21.936], [5.609, 0.051, 20.293], [2.274, 6.724, 23.883], [5.354, 2.76, 14.727], [7.524, 1.517, 21.934], [2.598, 7.978, 19.82], [7.57, 5.958, 13.949], [5.263, 7.984, 19.35], [0.076, 8.759, 18.571], [3.973, 6.432, 19.844], [1.052, 4.576, 15.994], [4.013, 6.77, 21.919], [0.834, 1.599, 19.698], [0.527, 8.017, 23.504], [5.777, 9.163, 23.931], [2.275, 0.113, 22.417], [7.525, 9.49, 22.113], [2.286, 0.259, 20.298], [1.394, 0.973, 17.761], [4.024, 9.494, 22.12], [3.894, 9.615, 19.752], [0.525, 2.77, 23.524], [7.532, 9.955, 15.957], [9.276, 6.72, 23.871], [2.033, 4.544, 17.886], [9.275, 5.35, 22.403], [2.275, 5.357, 22.408], [3.332, 1.064, 17.054], [6.062, 5.061, 15.816], [5.778, 3.916, 23.942], [10.299, 2.469, 15.18], [9.806, 2.469, 18.607], [5.773, 6.723, 23.87], [0.527, 1.522, 21.937], [7.525, 2.768, 23.52], [3.867, 5.433, 18.04], [8.889, 4.455, 16.334], [9.274, 9.16, 23.929], [5.847, 5.705, 20.297], [7.702, 6.256, 16.057], [9.277, 0.107, 22.412], [3.15, 3.194, 16.786], [7.524, 6.763, 21.916], [0.279, 7.99, 16.615], [9.54, 5.475, 20.226], [7.275, 0.037, 12.018], [4.284, 7.946, 16.218], [1.834, 3.202, 19.278], [7.284, 0.345, 14.184], [6.948, 8.041, 15.944], [2.306, 3.037, 14.189], [9.621, 9.663, 16.133], [2.624, 5.731, 11.858], [0.707, 6.246, 17.966], [5.245, 3.745, 17.376], [6.883, 3.39, 18.724], [9.32, 6.876, 13.292], [7.766, 9.17, 18.702], [9.576, 6.944, 15.367], [6.842, 1.277, 19.046], [9.985, 1.207, 16.82], [3.582, 9.758, 17.85], [8.73, 4.305, 18.657]]}, "structure_after_r2SCAN": {"cell_angstrom": [10.5, 10.5, 29.0], "elements": "O O Si Si Si Si O Si O O O Si O O O O O O O O Si Si Si Si O O O O O O O Si O O O O O O Si O Si O O O Si Si Si Si O O Si Si Si O O O Si O O O O O O Si Si Si O O O O O O Hf O O O Hf O Hf O O Hf Hf O Hf O O O O Hf O Hf Hf O O O O O O O O O O O O O O O O Hf O O Hf Hf O Hf O O O O Hf Hf Hf O Hf Hf Hf Hf O O O O O O Hf O O O O Hf Hf O O Hf O Yb Ba O O O Ba O O O Yb O Yb O O Yb Yb O Yb", "tags": "0100001111100111010100100100001000100110110110111110111110110001001100001121112222212221222111221122212121111112122221121212122112112221121121211111111111111111111", "positions_angstrom": [[1.488, 1.186, 6.857], [3.879, 1.587, 9.738], [5.208, 3.607, 6.201], [2.001, 6.512, 8.422], [0.108, 1.765, 7.552], [2.524, 10.424, 6.631], [8.988, 5.257, 11.444], [9.308, 3.906, 12.401], [5.516, 1.754, 12.047], [0.484, 0.227, 11.373], [10.308, 2.867, 11.638], [10.142, 4.735, 7.852], [2.964, 9.984, 8.15], [0.745, 7.868, 11.888], [4.522, 9.644, 10.253], [7.143, 8.932, 10.736], [0.076, 7.246, 5.058], [5.484, 10.526, 15.971], [6.92, 10.474, 6.07], [3.232, 0.564, 12.021], [5.449, 0.636, 6.404], [6.545, 5.991, 6.343], [3.873, 4.806, 11.41], [3.738, 6.014, 6.066], [5.057, 3.62, 7.818], [6.819, 4.502, 10.026], [7.717, 6.801, 5.587], [5.443, 2.107, 5.724], [2.614, 6.814, 5.234], [1.752, 9.341, 5.699], [2.245, 7.28, 9.798], [5.653, 4.68, 8.881], [9.348, 0.839, 7.042], [1.266, 7.563, 7.426], [5.264, 9.74, 12.931], [9.539, 5.99, 7.031], [3.376, 6.123, 7.651], [3.264, 8.287, 12.072], [8.22, 5.348, 9.979], [9.103, 8.836, 6.172], [4.089, 9.653, 11.84], [0.192, 1.74, 9.185], [10.342, 3.314, 7.071], [10.126, 4.779, 13.586], [10.12, 4.237, 15.22], [9.23, 7.217, 5.987], [4.065, 1.817, 11.332], [9.208, 9.504, 19.038], [4.39, 5.042, 9.893], [9.12, 4.417, 9.032], [10.104, 1.487, 10.697], [4.172, 0.146, 9.029], [2.207, 7.288, 11.403], [8.22, 6.895, 9.552], [9.771, 8.862, 9.992], [9.154, 9.09, 12.575], [10.313, 9.248, 11.462], [7.96, 9.428, 8.267], [3.328, 3.263, 11.591], [8.576, 1.092, 10.784], [6.523, 4.466, 5.775], [3.907, 4.44, 5.638], [3.986, 0.092, 5.884], [8.193, 8.559, 9.623], [1.427, 7.761, 5.809], [8.323, 10.082, 6.84], [7.923, 3.376, 12.976], [4.961, 5.026, 12.56], [5.176, 6.732, 5.876], [1.083, 5.178, 8.462], [6.45, 5.825, 7.994], [5.37, 0.556, 8.023], [7.152, 7.475, 19.503], [4.923, 1.942, 17.874], [7.493, 4.456, 21.788], [7.699, 6.494, 17.86], [5.291, 0.967, 14.285], [9.105, 8.259, 20.075], [7.493, 8.237, 23.167], [0.498, 6.99, 21.585], [3.993, 4.462, 21.797], [5.744, 5.572, 22.071], [3.991, 8.24, 23.173], [7.868, 1.217, 17.103], [5.743, 0.328, 22.08], [0.493, 4.461, 21.797], [9.243, 1.691, 23.56], [1.789, 8.311, 15.351], [2.242, 1.696, 23.567], [3.993, 2.992, 23.191], [5.743, 1.693, 23.557], [0.549, 7.252, 19.568], [6.373, 4.411, 13.781], [2.102, 5.762, 19.857], [2.243, 9.388, 23.604], [2.243, 4.14, 23.61], [3.344, 1.1, 14.904], [9.423, 0.457, 19.726], [9.239, 4.136, 23.609], [0.496, 9.715, 21.787], [3.985, 1.743, 21.604], [5.607, 0.206, 20.0], [2.242, 6.946, 23.55], [5.503, 2.912, 14.81], [7.492, 1.738, 21.602], [2.574, 8.184, 19.556], [7.558, 6.071, 13.729], [5.24, 8.188, 19.038], [0.093, 8.989, 18.301], [3.957, 6.653, 19.532], [0.993, 4.746, 15.864], [3.981, 6.991, 21.587], [0.867, 1.838, 19.427], [0.495, 8.238, 23.172], [5.745, 9.384, 23.599], [2.243, 0.334, 22.085], [7.493, 9.711, 21.781], [2.272, 0.464, 19.99], [1.356, 1.192, 17.5], [3.991, 9.715, 21.787], [3.87, 9.804, 19.47], [0.493, 2.991, 23.192], [7.484, 10.075, 16.029], [9.244, 6.941, 23.539], [2.003, 4.738, 17.738], [9.243, 5.572, 22.071], [2.243, 5.578, 22.076], [3.32, 1.28, 16.894], [5.988, 5.327, 15.593], [5.746, 4.138, 23.61], [10.28, 2.65, 14.946], [9.923, 2.824, 18.312], [5.741, 6.944, 23.538], [0.495, 1.743, 21.604], [7.493, 2.989, 23.188], [3.816, 5.664, 17.741], [8.8, 4.62, 16.066], [9.242, 9.381, 23.597], [5.819, 5.927, 19.979], [7.636, 6.47, 15.825], [9.244, 0.328, 22.08], [3.101, 3.402, 16.595], [7.491, 6.984, 21.583], [0.249, 8.182, 16.35], [9.492, 5.734, 19.932], [7.335, 0.035, 12.076], [4.201, 8.128, 15.934], [1.995, 3.339, 19.097], [7.309, 0.452, 14.194], [6.845, 8.206, 15.685], [2.303, 3.236, 14.114], [9.568, 9.857, 15.961], [2.566, 5.746, 11.807], [0.682, 6.493, 17.698], [5.2, 3.932, 17.099], [6.862, 3.664, 18.442], [9.314, 6.976, 13.129], [7.785, 9.301, 18.253], [9.516, 7.122, 15.18], [6.802, 1.605, 18.92], [9.942, 1.417, 16.6], [3.481, 9.939, 17.59], [8.71, 4.558, 18.369]]}, "run_times": ["melt and quench of 2 cells with the learned potential PET-MAD, 64 runs (163 atoms): 3,443 to 9,035 s each on 4 vCPUs (AMD EPYC, Intel Xeon).", "r²SCAN relaxation in VASP, 128 runs (163 atoms): 1,469 to 5,126 s each on 16 vCPUs (AMD EPYC, Intel Xeon).", "HSE06 single point in VASP, 4 runs (163 atoms): 1,320 to 2,649 s each on 16 vCPUs (AMD EPYC, Intel Xeon)."]}